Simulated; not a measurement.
{"formula": "Ta5W2", "space_group": "R-3m", "property": "relaxed structure and formation energy", "method": {"name": "r²SCAN", "program": "dft", "known_error": "On alloys and other crystals with few anions or none in our tests, it missed measured formation enthalpies by 0.05 eV per atom and volumes by 1.5% on average. Its competing phases and elements may have used one too. Put on one zero, their energies agreed within 0.13 meV per atom in nine of ten, but about one magnetic run in fifty ended in another state."}, "notes": ["A learned potential took the relaxation's first steps, and DFT finished it. No distortion of lower symmetry was looked for, except any that an order of spins or orbitals brings, so the crystal may be unstable against one.", "The values with spin–orbit coupling rest on a further run, with no atom moved. All the others leave it out.", "The hull is built from a list of measured and predicted phases of these elements, in the same method. Most of those were relaxed by a learned potential and then loosely by DFT, which in a few left the potential's cell as it was.", "In our tests the cohesive energies of 22 transition metals missed by 0.4 eV per atom on average, and a compound carries its elements' errors in proportion.", "The states at the Fermi level are averaged over about 0.1 eV.", "A label such as Ta1 counts that element's sites, in the structure's order.", "The formation energy is relative to bcc Ta and bcc W.", "Our list of phases has no other structure of this formula, so none was compared."], "structure": {"cell": {"a": 4.627, "c": 19.628}, "sites": [["Ta", "3a", 0, 0, 0], ["Ta", "6c", 0, 0, 0.1464], ["Ta", "6c", 0, 0, 0.4256], ["W", "6c", 0, 0, 0.2849]], "relaxed_in": "r²SCAN", "before_relaxation": {"source": "a calculated one from the Alexandria database", "space_group": "R-3m", "cell": {"a": 4.646, "c": 19.731}, "sites": [["Ta", "3a", 0, 0, 0], ["Ta", "6c", 0, 0, 0.1461], ["Ta", "6c", 0, 0, 0.4258], ["W", "6c", 0, 0, 0.2849]]}}, "values": {"formation_energy_eV_per_atom": -0.065, "energy_above_hull_meV_per_atom": 5, "cohesive_energy_eV_per_atom": 8.02, "band_gap_eV": 0.0, "states_at_fermi_level_per_eV_per_atom": 0.94, "unenhanced_sommerfeld_coefficient_mJ_per_K2_per_mol_of_atoms": 2.21, "density_g_per_cm3": 17.41, "volume_Å3_per_atom": 17.33, "magnetic_order": "none", "formation_energy_with_spin_orbit_eV_per_atom": -0.061, "band_gap_with_spin_orbit_eV": 0.0, "states_at_fermi_level_with_spin_orbit_per_eV_per_atom": 0.96, "dimensions_of_bonding": 3, "is_polar": false, "nearest_neighbours_Å": {"Ta–W": 2.72}, "neighbours": {"Ta1": "6 W at 2.84 Å and 8 Ta (2 at 2.87 and 6 at 3.23 Å)", "Ta2": "4 W (1 at 2.72 and 3 at 3.29 Å) and 10 Ta (7 at 2.79 to 2.88 and 3 at 3.25 Å)", "Ta3": "4 W (1 at 2.76 and 3 at 2.81 Å) and 10 Ta at 2.88 to 3.25 Å", "W": "11 Ta (8 at 2.72 to 2.84 and 3 at 3.29 Å) and 3 W at 3.28 Å"}, "lowest_mixture_of_other_formulas": [{"formula": "Ta3W", "space_group": "Immm", "share_of_atoms": 0.571, "formation_energy_eV_per_atom": -0.064, "structure_is_from": "Alexandria"}, {"formula": "Ta2W", "space_group": "I4/mmm", "share_of_atoms": 0.429, "formation_energy_eV_per_atom": -0.079, "structure_is_from": "Alexandria"}], "energy_above_that_mixture_meV_per_atom": 5}, "notes_on_the_results": {"notes": ["The relaxed crystal is itself among the listed phases, one from Alexandria.", "No lower state came from starting with parallel or opposed spins."]}, "run_times": {"relaxation_and_ground_state": ["The learned potential PET-MAD, first guess at the structure, which DFT may not use (7 atoms): 13 s on 4 vCPUs (AMD EPYC).", "r²SCAN single point, 15 runs: from 8 s (7 atoms, 320 k-points, light settings) to 19 s (14 atoms, 169 k-points, spin-polarised, light settings) on 4 vCPUs (AMD EPYC), summing to 3.1 min.", "r²SCAN single point, 2 runs (14 atoms, 160 k-points, spin-polarised, light settings): 11 to 13 s each on 16 vCPUs.", "r²SCAN relaxation (7 atoms, 320 k-points, 6 steps): 13 s on 4 vCPUs (AMD EPYC).", "r²SCAN relaxation (7 atoms, 864 k-points, 4 steps): 5 s on 16 vCPUs (AMD EPYC).", "r²SCAN single point with band energies (7 atoms, 392 k-points, bands at 168 k-points): 18 s on 4 vCPUs (AMD EPYC).", "r²SCAN single point with density of states (7 atoms, 196 k-points, 1,568-point k-mesh for the density of states): 13 s on 4 vCPUs (AMD EPYC).", "r²SCAN+SOC single point with density of states (7 atoms, 196 k-points, 1,568-point k-mesh for the density of states): 17 s on 16 vCPUs (AMD EPYC).", "Together these used 29 vCPU-minutes."]}}